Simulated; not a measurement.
{"formula": "Li4SeS", "space_group": "P4/mmm", "property": "spin–orbit splittings at the band edges", "method": {"name": "r²SCAN with spin–orbit coupling", "program": "dft", "known_error": "In our tests on 11 semiconductors with no atom heavier than tellurium, r²SCAN's split-off energies were typically 5% under the measured ones (in Carrier and Wei, arXiv:cond-mat/0403409), while its gaps are usually too narrow, and its spin splittings have had only one test against measurement (Sakano et al., arXiv:1205.3005)."}, "notes": ["The bands, and so the gap, were made self-consistent with spin–orbit coupling, with no atom moved.", "The crystal has an inversion, which with time reversal keeps every level twofold, so no band's spins are split.", "The remaining notes are on the crystal's structure and ground state.", "The gap in r²SCAN is typically 20 to 30% too narrow, by our tests."], "values": {"r²SCAN_gap_without_the_coupling_eV": 3.46, "r²SCAN_gap_with_the_coupling_eV": 3.37, "valence_top_at": "Γ", "conduction_bottom_at": "M", "valence_split_off_energy_eV": 0.26, "valence_spin_splitting_meV": 0, "valence_spin_splitting_coefficient_α_eV_Å": 0, "conduction_spin_splitting_meV": 0, "conduction_spin_splitting_coefficient_α_eV_Å": 0}, "structure": {"cell": {"a": 4.124, "c": 5.849}, "sites": [["Li", "4i", 0, 0.5, 0.2586], ["Se", "1a", 0, 0, 0], ["S", "1d", 0.5, 0.5, 0.5]], "relaxed_in": "r²SCAN", "starting_structure": "a calculated one from the Open Quantum Materials Database"}, "ground_state": {"method": "r²SCAN", "program": "dft", "energy_above_hull_meV_per_atom": 7, "magnetic_order": "none"}, "notes_on_the_results": {"notes": ["Without the coupling, the valence edge at Γ has three levels within 63 meV. With it, the second pair of levels there lies 49 meV lower than the first, and the third 286 meV lower. That fits one threefold level which the crystal field has split, with a split-off energy of 256 meV, though the levels' orbitals weren't examined.", "Without the coupling, the conduction edge isn't a threefold level that lies clear of the other bands, so it gets no split-off energy."]}, "run_times": {"this_property": ["r²SCAN+SOC single point with band energies (6 atoms, 96 k-points, with a search for the band edges over many further k-points): 5 s on 16 vCPUs (Intel Xeon)."]}}